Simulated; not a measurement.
{"formula": "Mg2InSbN4", "space_group": "Pmn2_1", "property": "point defect", "of": {"defect": "N vacancy", "site": ["N", "4b", 0.2355, 0.8337, 0.1177]}, "method": {"name": "DD-RSH-CAM supercell at one k-point, with the atoms held where r²SCAN left them after a search in PBEsol, and corrected for its size", "program": "VASP 6.6.1, with our DFT code for the band gap and the permittivities, and pydefect 0.10.1 for the correction", "known_error": "Seven anion vacancies' levels were 0.2 eV from measured ones on average."}, "notes": ["A shallow level's depth isn't the hybrid's own, since the model takes its mass and permittivity from the study in r²SCAN.", "The remaining notes are on the crystal's structure and ground state.", "The gap in r²SCAN is typically 20 to 30% too narrow, by our tests."], "caution": "Some of these results are doubtful; see the notes after them.", "values": {"host_band_gap_eV": 2.7, "stable_charges": [3, 2, 1, 0], "transition_levels": [{"charges": "+3/+2", "above_valence_band_eV": 0.16, "below_conduction_band_eV": 2.53}, {"charges": "+2/+1", "above_valence_band_eV": 0.57, "below_conduction_band_eV": 2.12}, {"charges": "+1/0", "above_valence_band_eV": 2.67, "below_conduction_band_eV": 0.03, "kind": "shallow donor"}]}, "structure": {"cell": {"a": 6.831, "b": 5.943, "c": 5.486}, "sites": [["Mg", "4b", 0.2492, 0.167, 0], ["In", "2a", 0, 0.3351, 0.4989], ["Sb", "2a", 0, 0.6701, 0.9952], ["N", "2a", 0, 0.349, 0.1022], ["N", "2a", 0, 0.6779, 0.632], ["N", "4b", 0.2355, 0.8337, 0.1177]], "relaxed_in": "r²SCAN", "starting_structure": "a calculated one from the Alexandria database"}, "ground_state": {"method": "r²SCAN", "program": "our DFT code", "energy_above_hull_meV_per_atom": 7, "magnetic_order": "none"}, "notes_on_the_results": {"notes": ["Charges from +3 to −1 were calculated, in a supercell of 64 atoms whose images lie 10.6 Å apart. There, at one mean-value k-point, away from Γ, VASP relaxed 15 defect structures with PBEsol, and then, with r²SCAN, the best at each charge that the defect held. A relaxation stops, often at its first step in the second functional, once it is predicted to gain under 4 meV more in the first or 8 meV in the second, and that gain is counted. One that runs out of steps may have up to 50 meV left. The size correction (after Kumagai and Oba) uses a static permittivity of 8.4 to 10.4 by axis. Of three sites it is on the one that is lowest at a charge of +3, by 0.02 and 0.03 eV in PBEsol. Its other charges were started only there, and on another site its levels may differ.", "VASP then ran DD-RSH-CAM on five of the defect's structures and on the perfect cell, with the atoms held. Those are the states that were stable in r²SCAN or might become so, and the hybrid hasn't tested any other charge. The valence-band top is the perfect cell's highest level, moved by r²SCAN's step from its k-point to the true top, and the gap of 2.7 eV is DD-RSH-CAM's by our DFT code. These values leave out spin–orbit coupling, which hardly changes the ground state's gap. DD-RSH-CAM's share of exact exchange falls from 100% at short range to 18% at long range, which is the inverse of the crystal's electronic permittivity, and is half way between at 0.4 Å.", "As the Fermi level rises through the gap, the defect's charge goes from +3 to +2, then +1, then 0. (+3/+2) lies 0.16 eV above the valence-band top and 2.53 eV below the conduction-band bottom. (+2/+1) lies 0.57 eV above the valence-band top and 2.12 eV below the conduction-band bottom. (+1/0) is shallow: no deeper state of its electron was found, and a hydrogen-like model with a calculated band mass of 0.18 free-electron masses binds it by roughly 0.028 eV. No negative state was found to be stable in the gap (though the crossing (+1/−1) lies only 0.44 eV inside the conduction band).", "Counting from the valence-band top, the study from r²SCAN's energies, in HSE06's gap of 2.2 eV, has (+2/+1) at 0.27 eV; (+1/0) shallow, about 0.028 eV from the conduction-band bottom by a hydrogen-like model. That puts (+2/+1) 1.98 eV below HSE06's conduction-band bottom. Not all of that study's levels are settled.", "At a charge of +3, its nearest Sb (at first 2.00 Å away) moves about 0.3 Å outwards, its 2 nearest Mg (at first 2.09 Å away) move about 0.4 Å outwards, and its nearest In (at first 2.17 Å away) moves about 0.4 Å outwards. At a charge of +2, with one unpaired electron and 72% of the atoms' spin on three N and one Sb, its nearest Sb (at first 2.00 Å away) moves by under 0.05 Å on average, its 2 nearest Mg (at first 2.09 Å away) move about 0.35 Å outwards, and its nearest In (at first 2.17 Å away) moves about 0.25 Å outwards. At a charge of +1, its nearest Sb (at first 2.00 Å away) moves about 0.15 Å inwards, its 2 nearest Mg (at first 2.09 Å away) move about 0.25 Å outwards, and its nearest In (at first 2.17 Å away) moves about 0.1 Å outwards.", "At a charge of +3, DD-RSH-CAM leaves a force of 1.1 eV/Å, net of any in the perfect cell, on an atom, so that state might gain up to some tenths of an eV by relaxing.", "That near the valence-band top, and at so high a charge, (+3/+2) may not lie in the gap at all, given the error of the correction for the cell's size. No search was made for a distortion that traps its electron on the host's atoms, and one so light is taken to stay free."]}, "run_times": {"this_property": ["Our DFT code, r²SCAN DFPT permittivity and Born charges with their ground state (16 atoms, 72 k-points, 336-point k-mesh for the density and further k-points of its own for the field's response): 92 s on 16 vCPUs (AMD EPYC).", "Our DFT code, RPA@r²SCAN dielectric matrix at one q-point with its ground state (16 atoms, 2 k-points, 929 empty bands, 150 eV screening cutoff): 16 s on 16 vCPUs (AMD EPYC).", "Our DFT code, DD-RSH-CAM single point (16 atoms, 54 k-points): 46 s on 16 vCPUs (AMD EPYC).", "Our DFT code, r²SCAN single point (16 atoms, 48 k-points): 11 s on 4 vCPUs (AMD EPYC).", "Our DFT code, HSE06 single point (16 atoms, 54 k-points): 61 s on 16 vCPUs (AMD EPYC).", "Our DFT code, r²SCAN single point with band energies (16 atoms, 108 k-points, bands at 4 k-points): 18 s on 4 vCPUs (AMD EPYC).", "Our DFT code, r²SCAN DFPT Γ-point phonons, permittivity and Born charges with their ground state (16 atoms, 72 k-points, 336-point k-mesh for the density and further k-points of its own for the field's response): 2.9 min on 16 vCPUs (AMD EPYC).", "pydefect, finite-size charge corrections, 20 runs: 2 to 4 s each on 4 vCPUs (AMD EPYC), summing to 50 s.", "Its runs, timed or not, include those on the perfect crystal, and the semilocal search for the defect's structures."]}}